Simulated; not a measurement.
{"property": "XPS core-level shifts at a defect", "host": "wurtzite GaN", "formula": "GaN", "space_group": "P6_3mc", "defect": "an interstitial H", "symbol": "H_i(+1)", "charge": 1, "series": ["Core-level shifts of the host's atoms around an interstitial guest in wurtzite GaN"], "method": "Every value is calculated by DFT, and not measured, in the plane-wave PAW program VASP 6.6.1. The cell has 156 sites, on a lattice from r²SCAN in our DFT code, with one mean-value k-point, a cutoff of 410 eV, a finer grid for the density than usual and the PAW files Ga_d_GW, H and N. The start is the lowest state of this charge in an earlier search of many sites, shapes and spins, in r²SCAN and HSE06. Its relaxation is in the meta-GGA r²SCAN, as a closed shell. That state's bonds, charges and core levels are used to choose at most three atoms, within 5.5 Å of the defect. On that structure, r²SCAN, the screened hybrid HSE06 and the GGA PBEsol give each one's binding energy as the difference of two total energies (ΔSCF), without and with a whole core hole. Its electron leaves the cell, the valence electrons relax, and the atoms and the other core electrons are held. The hole has no spin, and there is no spin–orbit coupling. Such an energy holds a constant of the PAW file, so only its shift is given, from a reference in the same supercell. Our own code aligns each cell with the perfect one by its far atoms' core levels, and takes out the potential of a charged defect's images, as Kumagai and Oba's point charges (Phys. Rev. B 89, 195205) in the crystal's calculated static permittivity. Bader charges are from critic2, with the smooth valence density summed in the whole density's basins, so they can differ from all-electron ones. The warm-ups start from neutral atoms' density, which in a charged cell draws a harmless warning from VASP's mixer (BRMIX).", "definitions": "A positive shift is to a higher binding energy. It's that between two peaks of one sample, with one Fermi level, in the limit of few defects. A defect that moves the Fermi level also moves all the peaks together, which isn't counted. A charged defect's own potential is counted, with no screening by free carriers or by a nearby defect of the other sign. The initial-state part is from the Kohn–Sham core level in the ground state, and the screening part is the rest, which is negative where the electrons screen the hole better than at the reference. The final state is the one that an SCF with a closed shell reached, and there are no satellites, widths or intensities. Few atoms lie beside a dilute defect, so a shift doesn't show that its peak could be seen. A small v is a vacancy.", "lab_check": "This method missed its lab check, whose mark was a mean miss of 25%. On 36 shifts of a host's atom with one or two known bonds changed, r²SCAN's mean miss was 0.63 eV, or 56% of the measured shifts' mean size (59% in HSE06 and 52% in PBEsol). Of the 34 that were measured at 0.3 eV or more, it gave 33 the right sign and 1 almost no shift, but it gave the smaller shift of Si–H in silicon the wrong sign. All are lines of O, C, Si, Ge or As, so no metal's line was checked, and none was measured at a lone defect in a bulk crystal. They are of the same bond at a surface, at an interface or in a film, where its strain, screening and charge differ. Our shift was too large in 13 of the 14 where our defect was charged (mostly O–H), and too small in 15 of the 22 where it was neutral. On 6 shifts between two forms of a guest, mostly in heavily doped or implanted samples, r²SCAN's mean miss was 2.55 eV (89%), with every sign right. Most of that miss is from two shifts in SiO₂ between forms of opposite charge, which it made about 2.5 times too large.", "known_error": "In our tests in r²SCAN, a cell about twice as large moved 35 shifts at 16 charged defects by a mean 0.02 eV (1.5% of their mean size) and at most 0.08, and 12 shifts at 6 neutral ones by a mean 0.04 eV (6%) and at most 0.15, at a deep defect in silicon. A cutoff of 600 eV with harder PAW files for the light elements moved 20 shifts by a mean 0.01 eV (0.7%). Like atoms' core levels in the perfect cells differ by up to 0.04 eV, and mostly by under 0.01, so a shift of under 0.1 eV means little. Searching 61 defects again, with three times the random moves, found a lower state at 7 of their 183 stable charges (4%).", "notes": ["H has no core level."], "lines": [{"line": "N 1s", "atom": "N2", "which": "an N that is bonded to H, and is on or near a site of its own, 1.0 Å from the nearest part of the defect", "neighbours_in_r²SCAN": "1 H at 1.01 Å and 3 Ga at 1.95 Å", "Bader_charge_in_r²SCAN_e": -1.43, "against": "the line of N in the perfect crystal", "shift_eV": {"r²SCAN": 1.33, "HSE06": 1.33, "PBEsol": 1.17}, "agreement_between_methods": "The three methods agree on the sign. They span 0.16 eV, or 13% of their mean size.", "parts_in_r²SCAN_eV": {"initial_state": 0.93, "screening": 0.4}, "alignment_and_images_included_in_r²SCAN_eV": 0.33, "reference_sites_in_r²SCAN": [{"neighbours": "4 Ga at 1.95 Å", "Bader_charge_e": -1.61}]}, {"line": "Ga 2p", "atom": "Ga3", "which": "the Ga whose bonds the defect changes most, or one of several such, which is on or near a site of its own, 1.9 Å from the nearest part of the defect", "neighbours_in_r²SCAN": "4 N at 1.88 to 2.43 Å and 1 H at 1.91 Å", "Bader_charge_in_r²SCAN_e": 1.55, "against": "the line of Ga in the perfect crystal", "shift_eV": {"r²SCAN": 1.19, "HSE06": 1.23, "PBEsol": 1.15}, "agreement_between_methods": "The three methods agree on the sign. They span 0.08 eV, or 7% of their mean size.", "parts_in_r²SCAN_eV": {"initial_state": 1.31, "screening": -0.12}, "alignment_and_images_included_in_r²SCAN_eV": 0.33, "reference_sites_in_r²SCAN": [{"neighbours": "4 N at 1.95 Å", "Bader_charge_e": 1.61}]}], "structure_in_r²SCAN": {"shape": "One H lies between the sites, with 1 N at 1.01 Å. Of the host's other atoms, these have drawn apart: Ga–N from 1.95 to 2.93 Å.", "largest_force_eV_per_Å": 0.01, "triplet_above_the_closed_shell_at_this_structure_and_k_point_eV": 3.13, "nearest_and_most_shifted_atoms": {"columns": "atom, x, y and z (Å from the defect's middle), Bader charge (e), and initial-state shift (eV; Ga 2p and N 1s) from its own site in the perfect crystal, or for one of the defect's own atoms from its reference", "rows": ["H1 0.000 0.000 0.000 +0.29 –", "N2 -0.006 -0.004 1.012 -1.43 +0.93", "Ga3 -0.007 -0.006 -1.915 +1.55 +1.31", "Ga4 -0.007 1.897 1.465 +1.63 +0.42", "Ga5 1.641 -0.952 1.464 +1.63 +0.42", "Ga6 -1.654 -0.954 1.461 +1.63 +0.42", "N7 -0.005 1.876 -1.891 -1.60 +0.63", "N8 1.624 -0.945 -1.890 -1.60 +0.63", "N9 -1.637 -0.944 -1.892 -1.60 +0.63", "N10 1.581 2.746 0.762 -1.61 +0.37", "N11 3.172 -0.005 0.760 -1.61 +0.37", "N12 -1.592 2.748 0.756 -1.61 +0.38", "N13 1.584 -2.754 0.759 -1.61 +0.37", "N14 -1.598 -2.754 0.754 -1.61 +0.37", "N15 -3.186 -0.008 0.755 -1.61 +0.37", "Ga16 1.595 2.752 -1.188 +1.63 +0.37", "Ga17 1.670 -0.970 -3.877 +1.61 +0.55", "Ga18 -1.683 -0.970 -3.879 +1.61 +0.55", "N19 -0.006 -0.005 -4.341 -1.66 +0.73"]}, "primitive_cell_Å": ["3.1839 0.0000 0.0000", "-1.5920 2.7574 0.0000", "0.0000 0.0000 5.1846"], "supercell_matrix": [[3, -1, 1], [-2, -3, 2], [1, -2, -2]], "nearest_image_Å": 12.6}, "run_times": ["r²SCAN relaxation in VASP, with core levels and a triplet's single point (157 atoms): 1,075 s on 16 vCPUs (AMD EPYC).", "r²SCAN relaxation of the perfect cell in VASP, with core levels (156 atoms): 701 s on 16 vCPUs (AMD EPYC).", "r²SCAN single point in VASP, and its Bader charges in critic2, 2 runs (156 to 157 atoms): 546 to 605 s each on 16 vCPUs (AMD EPYC, Intel Xeon).", "r²SCAN single points without a core hole and with each, in VASP, from a semilocal warm-up, 3 runs (156 to 157 atoms): 851 to 1,093 s each on 16 vCPUs (AMD EPYC).", "HSE06 single point without a core hole, in VASP, from a semilocal warm-up, 2 runs (156 to 157 atoms): 3,015 to 3,744 s each on 16 vCPUs (AMD EPYC).", "HSE06 single point with a core hole, in VASP, from a semilocal warm-up, 4 runs (156 to 157 atoms): 1,786 to 2,923 s each on 16 vCPUs (AMD EPYC, Intel Xeon).", "PBEsol single points without a core hole and with each, in VASP, from a semilocal warm-up, 3 runs (156 to 157 atoms): 486 to 920 s each on 16 vCPUs (AMD EPYC).", "PBEsol single point without a core hole, in VASP, from a semilocal warm-up (156 atoms): 181 s on 16 vCPUs (Intel Xeon)."]}